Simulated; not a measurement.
{"formula": "Ca2FeO3Br", "space_group": "P4/nmm", "property": "one free layer's structure and bands, and the energy to peel it off the crystal", "method": {"name": "r²SCAN+U+rVV10 (U = 2.5 eV on Fe), with HSE06 for the gap that is marked so", "program": "dft", "known_error": "Layers with moments or a Hubbard U are all but untested against measurement, and in our tests of r²SCAN+rVV10 on others its exfoliation energies lay within the wide scatter of measurements for three crystals and 35% under the one measurement for a fourth, the gaps of 11 monolayers were on average a fifth narrower than tunnelling spectra give on a substrate (which itself narrows them), and the ionisation energies of three dichalcogenides were within 0.15 eV of the usual values on a substrate, so that with the narrow gaps their affinities came out 0.4 to 0.6 eV too large, while wide-gap BN's ionisation energy was 1.5 eV too small. Those tests were all without HSE06."}, "notes": ["The gap is called direct or indirect in the zone of the layer's magnetic cell.", "The layer's gap and levels depend on the Hubbard U, and on the program: in our tests on three such layers, two programs' gaps differed by 0.03 to 0.5 eV.", "The layer's values leave out spin–orbit coupling.", "The free layer keeps the order of spins that it has within the crystal, and no other was tried.", "The shortest contact between the crystal's layers is Br–Br.", "The layer was relaxed with about 14 Å of vacuum between its images, keeping its symmetry, and wasn't tested for distortions or unstable vibrations. Its cell is converged to about 0.3% by its stress, with any steps made between relaxations in fixed cells.", "The space group and the ground state are the bulk crystal's, as are the sizes of the errors in the later notes, though their warnings about the method hold for the layer too.", "The remaining notes are on the crystal's structure and ground state.", "In our tests on oxides, the gap in r²SCAN with a U missed measured ones by 0.5 eV on average, and was about as often too wide as too narrow.", "r²SCAN+U+rVV10 can choose the wrong magnetic order, or give one to a crystal that really has none."], "caution": "Some of these results are doubtful; see the notes after them.", "structure": {"free_layer": {"layer_group_in_its_standard_setting": "p4/nmm", "cell": {"a": 5.404, "b": 5.404, "gamma": 90.0}, "columns": ["element", "x", "y", "height_Å", "moment_within_its_sphere_μB"], "atoms": [["Ca", 0.0, 0.0, -4.618, 0.0], ["Ca", 0.5, 0.5, -4.618, 0.0], ["Ca", 0.0, 0.0, -1.283, -0.01], ["Ca", 0.5, 0.5, -1.283, 0.01], ["Ca", 0.0, 0.5, 1.283, -0.01], ["Ca", 0.5, 0.0, 1.283, 0.01], ["Ca", 0.0, 0.5, 4.618, 0.0], ["Ca", 0.5, 0.0, 4.618, 0.0], ["Fe", 0.0, 0.5, -2.824, -3.76], ["Fe", 0.5, 0.0, -2.824, 3.76], ["Fe", 0.0, 0.0, 2.824, -3.76], ["Fe", 0.5, 0.5, 2.824, 3.76], ["O", 0.25, 0.25, -3.158, 0.0], ["O", 0.25, 0.75, -3.158, 0.0], ["O", 0.75, 0.25, -3.158, 0.0], ["O", 0.75, 0.75, -3.158, 0.0], ["O", 0.0, 0.5, -0.933, -0.17], ["O", 0.5, 0.0, -0.933, 0.17], ["O", 0.0, 0.0, 0.933, -0.17], ["O", 0.5, 0.5, 0.933, 0.17], ["O", 0.25, 0.25, 3.158, 0.0], ["O", 0.25, 0.75, 3.158, 0.0], ["O", 0.75, 0.25, 3.158, 0.0], ["O", 0.75, 0.75, 3.158, 0.0], ["Br", 0.0, 0.5, -6.02, -0.01], ["Br", 0.5, 0.0, -6.02, 0.01], ["Br", 0.0, 0.0, 6.02, -0.01], ["Br", 0.5, 0.5, 6.02, 0.01]], "relaxed_in": "r²SCAN+U+rVV10 (U = 2.5 eV on Fe)"}, "bulk_crystal": {"origin_choice": 2, "cell": {"a": 3.828, "c": 14.702}, "sites": [["Ca", "2c", 0.25, 0.25, 0.0873], ["Ca", "2c", 0.25, 0.25, 0.314], ["Fe", "2c", 0.25, 0.25, 0.8081], ["O", "2c", 0.25, 0.25, 0.9366], ["O", "4f", 0.75, 0.25, 0.2146], ["Br", "2c", 0.25, 0.25, 0.5926]], "relaxed_in": "r²SCAN+U+rVV10 (U = 2.5 eV on Fe)", "starting_structure": "a calculated one from the Materials Cloud three-dimensional crystals database, as copied in the data set Massive Atomic Diversity"}}, "values": {"exfoliation_energy_meV_per_Å2": 18.4, "exfoliation_energy_meV_per_atom": 19, "layer_band_gap_eV": 2.82, "layer_gap_is_direct": null, "layer_least_direct_gap_eV": 2.85, "layer_least_direct_gap_at": "X", "layer_band_gap_hse06_eV": 3.88, "layer_ionisation_energy_eV": 6.66, "layer_electron_affinity_eV": 3.84, "layer_magnetic_order": "antiferromagnetic", "layer_thickness_between_outermost_nuclei_Å": 12.04, "layer_strain_when_freed_percent": -0.2, "layer_spacing_in_the_crystal_Å": 14.7, "shortest_contact_between_layers_Å": 3.84}, "ground_state": {"method": "r²SCAN+U+rVV10", "program": "dft", "energy_above_hull_meV_per_atom": 0, "magnetic_order": "antiferromagnetic"}, "notes_on_the_results": {"notes": ["The layer's gap comes out indirect, with its valence top at X and its conduction bottom at Γ, but by under 0.1 eV, too little for the method to settle.", "In HSE06, by the DFT code, at the same positions and without spin–orbit coupling, the layer's gap is 3.88 eV. The crystal's gap in HSE06 is 3.89 eV.", "The cell given is the layer's magnetic one, with 2 times the area of its chemical cell."]}, "run_times": {"this_property": ["r²SCAN+U+rVV10 single point, 4 runs (28 atoms, spin-polarised): from 15 s to 20 s (both of those: 50 k-points) on 16 vCPUs (AMD EPYC), summing to 67 s.", "r²SCAN+U+rVV10 relaxation in a fixed cell, 4 runs (28 atoms, 25 k-points, spin-polarised, cell with vacuum): from 20 s (5 steps) to 26 s (3 steps) on 16 vCPUs (AMD EPYC), summing to 93 s.", "r²SCAN+U+rVV10 single point with band energies, 2 runs (28 atoms, 25 k-points, spin-polarised, cell with vacuum): 41 s (bands at 24 k-points) and 62 s (bands at 42 k-points) on 16 vCPUs (AMD EPYC).", "HSE06 single point with band energies, 2 runs (28 atoms, spin-polarised): 69 s (18 k-points, bands at 3 k-points) and 2.4 min (9 k-points, bands at 4 k-points, cell with vacuum) on 16 vCPUs (AMD EPYC).", "Together these used 2.1 vCPU-hours."]}}